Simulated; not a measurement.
{"material": "amorphous SiO₂/largely crystalline HfO₂ with an oxide layer of 50% La and 50% Nb", "family": "dipole layers between amorphous silica and largely crystalline hafnia", "design": {"dopant": "La", "codopant": "Nb", "share": 50}, "added_cations_1e14_per_cm2": {"La": 3.63, "Nb": 3.63}, "method": "Learned potentials made this structure. NEP89 quenched the two films, and PET-MAD relaxed them, and then, with every mass set to 25 u, melted the middle of the stack at 5000 K, held it at 3200 K for 4.5 ps, cooled it to 1400 K in 9 ps and then to 100 K, and relaxed it. r²SCAN at 500 eV (PAW, Γ point, dipole correction) then relaxed it for up to 12 steps, towards 0.12 eV/Å. Atoms tagged 0 stayed where the potentials put them, and those tagged 2 moved as one body. The undoped stacks' and crystalline oxides' values were calculated beforehand in the DFT code, with the same PAW files. A threshold shift is the vacuum step of a blank, which is the same stack with a layer of HfO₂, less this stack's.", "check_against_measurements": "This method missed its check: for six elements, differences between mean shifts were 0.32 V off, where 0.25 was allowed and predicting no change gives 0.44. That supports a large change's direction, and not its size. The other quantities are unchecked. No measured shift was compared for Nb.", "limits": "There is no silicon channel, gate metal or fixed charge, and the layer was put at the interface by hand. The potentials have no explicit long-range electrostatics. PET-MAD's energies favour large dipoles more than r²SCAN's do, so it probably exaggerates differences between layers. The slab's free faces can set its gap. The melt's height is fixed by an assumed volume for each oxide, which the added thickness mostly repeats.", "note": "This is one small glass. Its step scatters from glass to glass by 0.6 to 1.2 V, depending on the layer, so only the mean of many is a prediction. A state's shares are as the DFT code divides it among the atoms, and another division would give other shares.", "zero_of_the_shifts": "The blank only adds HfO₂ to HfO₂, which should shift nothing, yet its vacuum step lies 0.26 ± 0.05 V from that of the stack with no layer, for an unknown cause. So the zero of these shifts is unsure by about that much, and those from the blank were mostly more negative than the measured ones.", "threshold_shift_of_all_cells_V": {"mean": -0.347, "standard_error": 0.067, "cells": 127, "mean_from_the_stack_with_no_layer": -0.077}, "r2SCAN": {"vacuum_step_hafnia_less_silica_eV": -1.713, "slab_gap_eV": 3.482, "highest_filled_state_shares": {"Si": 0.02, "O": 0.94, "Hf": 0.0, "La": 0.03, "Nb": 0.0}, "lowest_empty_state_shares": {"Si": 0.01, "O": 0.37, "Hf": 0.03, "La": 0.07, "Nb": 0.52}, "threshold_shift_V": 0.32, "largest_force_left_eV_per_angstrom": 0.612, "dopants": {"La": {"effective_coordination_number": 5.41, "oxygen_bond_angstrom": 2.43, "share_of_its_oxygens_on_Si": 0.26, "share_of_its_oxygens_on_Hf": 0.48}, "Nb": {"effective_coordination_number": 4.27, "oxygen_bond_angstrom": 1.902, "share_of_its_oxygens_on_Si": 0.19, "share_of_its_oxygens_on_Hf": 0.31}}, "Si_O_Si_bridges": 43, "oxygens_on_one_Si": 10, "O_O_bonds": 0}, "structure_from_the_learned_potentials": {"cell_angstrom": [10.5, 10.5, 29.0], "elements": "Si O O O O O O O O O Si Si O Si O O O O O Si O O Si Si Si O O Si O O O O O Si Si Si Si O O O Si O Si O O Si O Si O O O O O O O Si Si O O Si O Si Si O O Si O O O O O Si Hf Hf O Hf Hf O O O Hf O Hf O O O O O O O O O O O Hf Hf O O O O O O O O O O O Hf O O O Hf O Hf Hf O Hf O O Hf O Hf Hf O O Hf O O Hf O O Hf Hf O Hf O O O Hf O Hf O O Hf La La O O O La O O O O Nb O O O Nb O O La O Nb Nb O O O", "tags": "010010000000111110100001100110100011110101010110101010110010011000011110111212122212222222211122112221121221121212111212122211122111212111121221111111111111111111111111", "positions_angstrom": [[1.001, 0.464, 6.05], [9.082, 0.721, 11.959], [0.733, 9.462, 5.424], [10.414, 1.648, 5.709], [1.727, 5.814, 11.69], [9.079, 9.995, 8.388], [3.467, 5.588, 7.262], [7.79, 6.24, 5.062], [2.524, 7.428, 5.437], [0.857, 7.606, 7.375], [3.625, 1.691, 6.514], [9.263, 5.832, 5.645], [8.974, 6.875, 18.287], [4.175, 9.585, 11.597], [8.812, 3.349, 14.119], [7.016, 4.081, 12.484], [9.674, 6.616, 15.265], [1.061, 4.887, 7.612], [0.856, 9.42, 9.814], [0.24, 6.236, 8.005], [2.949, 3.075, 7.001], [9.174, 3.035, 7.742], [0.988, 7.881, 5.773], [6.638, 4.838, 11.074], [10.313, 3.271, 13.413], [4.939, 6.402, 5.114], [7.831, 2.153, 5.684], [9.457, 1.893, 10.896], [0.115, 6.375, 9.625], [4.55, 7.909, 7.194], [5.03, 4.495, 10.943], [6.599, 3.22, 7.742], [0.977, 0.293, 7.656], [2.572, 4.368, 7.875], [7.191, 3.072, 13.805], [0.067, 10.486, 8.927], [0.273, 6.463, 11.304], [7.426, 8.906, 10.221], [10.41, 6.859, 5.052], [5.398, 8.545, 11.874], [3.802, 6.824, 6.229], [8.167, 2.352, 9.999], [9.294, 2.764, 6.118], [7.471, 4.661, 9.69], [5.089, 1.95, 5.846], [6.32, 7.839, 10.766], [2.972, 4.078, 9.387], [7.906, 3.385, 8.719], [10.121, 3.082, 11.799], [3.947, 0.714, 7.747], [4.916, 2.194, 9.689], [9.305, 6.053, 7.269], [6.958, 1.488, 13.462], [6.349, 5.993, 7.224], [9.479, 5.913, 12.085], [3.997, 3.333, 10.375], [7.565, 9.588, 8.718], [6.233, 4.165, 5.287], [6.799, 6.435, 11.482], [6.339, 5.727, 5.617], [6.504, 0.295, 8.492], [4.985, 0.716, 8.992], [1.315, 9.233, 11.366], [2.498, 0.951, 5.602], [7.126, 8.416, 7.699], [6.422, 2.822, 6.155], [9.533, 4.225, 5.393], [3.915, 8.493, 15.963], [5.536, 7.241, 9.487], [3.069, 2.804, 11.58], [4.504, 10.182, 10.115], [5.906, 7.376, 7.929], [2.036, 2.963, 19.852], [8.715, 2.829, 19.737], [5.125, 9.707, 18.353], [8.882, 6.98, 23.519], [5.489, 2.862, 19.746], [1.879, 8.234, 21.934], [3.435, 6.998, 19.65], [1.882, 0.26, 22.129], [3.631, 9.646, 22.418], [5.381, 8.234, 21.936], [3.789, 5.386, 18.445], [0.135, 5.83, 23.942], [3.631, 3.023, 23.89], [8.882, 5.508, 22.133], [0.132, 8.27, 23.891], [5.38, 2.984, 21.933], [7.128, 3.022, 23.889], [7.131, 8.273, 23.894], [3.633, 0.583, 23.943], [7.353, 9.395, 19.973], [3.77, 4.218, 20.251], [6.204, 3.406, 15.017], [3.632, 4.395, 22.418], [0.132, 9.645, 22.421], [3.659, 4.723, 16.491], [0.393, 6.777, 19.967], [0.132, 3.022, 23.887], [7.131, 0.583, 23.948], [1.882, 2.985, 21.933], [7.132, 4.148, 20.323], [0.253, 4.242, 16.654], [3.632, 5.832, 23.945], [3.464, 2.989, 14.202], [8.881, 8.234, 21.936], [5.384, 0.259, 22.129], [8.871, 8.049, 19.909], [1.566, 1.473, 18.666], [5.38, 5.509, 22.13], [3.77, 1.723, 19.86], [7.131, 9.645, 22.423], [2.205, 9.232, 18.026], [1.883, 6.98, 23.516], [3.522, 0.526, 18.248], [5.228, 6.941, 17.954], [2.555, 1.542, 13.02], [8.881, 0.258, 22.134], [1.194, 6.749, 17.209], [5.382, 1.73, 23.517], [6.955, 6.938, 19.906], [8.881, 1.731, 23.518], [5.381, 6.98, 23.519], [7.13, 5.834, 23.943], [1.945, 4.528, 18.595], [1.805, 8.284, 19.84], [6.774, 8.942, 16.076], [0.132, 0.583, 23.944], [1.883, 1.732, 23.516], [5.544, 4.346, 18.332], [0.021, 9.332, 20.245], [0.034, 5.39, 18.551], [7.13, 4.396, 22.418], [8.74, 4.34, 18.389], [0.133, 4.396, 22.417], [0.089, 3.85, 20.194], [5.25, 1.816, 17.678], [2.099, 6.797, 14.802], [5.238, 8.234, 19.693], [1.884, 5.51, 22.126], [7.184, 5.686, 18.342], [3.628, 8.274, 23.888], [8.881, 2.984, 21.934], [4.403, 2.981, 15.994], [3.211, 5.378, 13.19], [7.983, 6.58, 13.721], [7.055, 1.642, 19.754], [4.024, 0.217, 12.727], [7.045, 6.138, 16.377], [7.181, 0.293, 17.777], [7.944, 8.926, 13.43], [0.698, 2.039, 14.007], [3.025, 1.477, 16.49], [9.205, 1.579, 18.218], [5.699, 7.496, 16.002], [10.493, 1.349, 9.797], [0.347, 8.038, 11.85], [1.211, 9.683, 15.514], [0.647, 5.665, 15.503], [2.854, 8.663, 11.453], [0.733, 4.553, 13.88], [0.444, 1.54, 16.549], [8.974, 0.483, 15.314], [2.108, 8.333, 16.236], [8.338, 0.158, 13.64], [1.346, 0.134, 12.16], [5.494, 6.797, 14.29], [3.536, 9.445, 20.345]]}, "structure_after_r2SCAN": {"cell_angstrom": [10.5, 10.5, 29.0], "elements": "Si O O O O O O O O O Si Si O Si O O O O O Si O O Si Si Si O O Si O O O O O Si Si Si Si O O O Si O Si O O Si O Si O O O O O O O Si Si O O Si O Si Si O O Si O O O O O Si Hf Hf O Hf Hf O O O Hf O Hf O O O O O O O O O O O Hf Hf O O O O O O O O O O O Hf O O O Hf O Hf Hf O Hf O O Hf O Hf Hf O O Hf O O Hf O O Hf Hf O Hf O O O Hf O Hf O O Hf La La O O O La O O O O Nb O O O Nb O O La O Nb Nb O O O", "tags": "010010000000111110100001100110100011110101010110101010110010011000011110111212122212222222211122112221121221121212111212122211122111212111121221111111111111111111111111", "positions_angstrom": [[1.001, 0.464, 6.05], [8.876, 0.701, 12.027], [0.733, 9.462, 5.424], [10.414, 1.648, 5.709], [1.828, 5.818, 11.492], [9.079, 9.995, 8.388], [3.467, 5.588, 7.262], [7.79, 6.24, 5.062], [2.524, 7.428, 5.437], [0.857, 7.606, 7.375], [3.625, 1.691, 6.514], [9.263, 5.832, 5.645], [8.902, 6.941, 17.779], [4.195, 9.549, 11.547], [8.891, 3.322, 14.066], [7.127, 4.074, 12.424], [10.115, 6.615, 15.136], [1.061, 4.887, 7.612], [0.898, 9.356, 9.762], [0.24, 6.236, 8.005], [2.949, 3.075, 7.001], [9.174, 3.035, 7.742], [0.988, 7.881, 5.773], [6.685, 4.83, 11.05], [10.352, 3.253, 13.265], [4.939, 6.402, 5.114], [7.831, 2.153, 5.684], [9.339, 1.79, 10.902], [0.088, 6.405, 9.592], [4.55, 7.909, 7.194], [5.073, 4.444, 10.948], [6.599, 3.22, 7.742], [0.977, 0.293, 7.656], [2.572, 4.368, 7.875], [7.251, 3.09, 13.758], [0.071, 10.432, 8.922], [0.362, 6.447, 11.224], [7.473, 8.899, 10.21], [10.41, 6.859, 5.052], [5.443, 8.556, 11.83], [3.802, 6.824, 6.229], [8.096, 2.305, 9.968], [9.294, 2.764, 6.118], [7.516, 4.675, 9.668], [5.089, 1.95, 5.846], [6.391, 7.826, 10.768], [3.046, 4.117, 9.366], [7.906, 3.385, 8.719], [10.055, 3.02, 11.695], [3.947, 0.714, 7.747], [4.988, 2.193, 9.638], [9.305, 6.053, 7.269], [6.847, 1.538, 13.514], [6.349, 5.993, 7.224], [9.612, 5.792, 11.996], [4.036, 3.29, 10.316], [7.565, 9.588, 8.718], [6.233, 4.165, 5.287], [6.849, 6.415, 11.483], [6.339, 5.727, 5.617], [6.504, 0.295, 8.492], [4.994, 0.706, 8.975], [1.359, 9.192, 11.315], [2.498, 0.951, 5.602], [7.126, 8.416, 7.699], [6.422, 2.822, 6.155], [9.533, 4.225, 5.393], [3.827, 8.974, 15.4], [5.577, 7.224, 9.498], [3.043, 2.662, 11.402], [4.482, 10.174, 10.078], [5.906, 7.376, 7.929], [1.975, 3.025, 19.317], [8.572, 2.974, 19.182], [5.099, 9.77, 17.746], [8.774, 7.113, 22.922], [5.364, 3.045, 19.138], [1.77, 8.367, 21.338], [3.399, 7.104, 19.224], [1.774, 0.393, 21.532], [3.523, 9.78, 21.822], [5.273, 8.368, 21.34], [3.532, 5.615, 17.848], [0.026, 5.963, 23.346], [3.523, 3.156, 23.293], [8.773, 5.641, 21.536], [0.023, 8.403, 23.294], [5.272, 3.117, 21.336], [7.019, 3.155, 23.292], [7.023, 8.406, 23.297], [3.524, 0.716, 23.346], [7.26, 9.502, 19.446], [3.698, 4.358, 19.663], [6.315, 3.626, 14.955], [3.524, 4.528, 21.821], [0.023, 9.778, 21.824], [3.238, 4.812, 15.876], [0.263, 6.87, 19.471], [0.024, 3.155, 23.291], [7.022, 0.716, 23.351], [1.774, 3.118, 21.336], [6.968, 4.334, 19.693], [0.292, 4.213, 16.318], [3.524, 5.966, 23.349], [3.723, 3.049, 13.843], [8.772, 8.368, 21.34], [5.275, 0.392, 21.532], [8.811, 8.18, 19.338], [1.501, 1.474, 18.242], [5.272, 5.642, 21.533], [3.704, 1.846, 19.362], [7.023, 9.778, 21.826], [2.112, 9.368, 17.483], [1.775, 7.113, 22.92], [3.467, 0.565, 17.8], [4.974, 7.148, 17.267], [2.64, 1.497, 12.937], [8.772, 0.391, 21.537], [1.579, 6.814, 16.976], [5.274, 1.863, 22.92], [6.788, 7.053, 19.236], [8.773, 1.864, 22.921], [5.273, 7.113, 22.922], [7.022, 5.967, 23.346], [1.825, 4.607, 18.163], [1.712, 8.325, 19.22], [6.566, 9.483, 15.145], [0.024, 0.716, 23.347], [1.774, 1.865, 22.92], [5.295, 4.497, 17.573], [-0.068, 9.434, 19.622], [-0.107, 5.443, 18.075], [7.022, 4.529, 21.821], [8.574, 4.443, 17.775], [0.024, 4.529, 21.821], [-0.059, 3.972, 19.632], [5.211, 1.917, 17.258], [2.256, 6.923, 14.416], [5.133, 8.333, 19.117], [1.776, 5.643, 21.53], [7.051, 5.823, 17.71], [3.519, 8.407, 23.292], [8.772, 3.117, 21.338], [4.383, 3.149, 15.692], [3.434, 5.457, 12.892], [8.288, 6.481, 13.66], [6.935, 1.8, 19.266], [4.088, 0.158, 12.703], [7.066, 6.693, 15.886], [7.121, 0.461, 17.277], [8.03, 8.685, 13.089], [0.78, 2.054, 13.852], [3.006, 1.586, 16.058], [9.113, 1.679, 17.77], [5.555, 7.927, 15.442], [10.418, 1.236, 9.855], [0.394, 7.998, 11.82], [1.076, 9.754, 15.004], [1.047, 5.532, 15.246], [2.893, 8.602, 11.414], [0.847, 4.518, 13.621], [0.384, 1.418, 16.17], [8.919, 0.315, 15.132], [2.082, 8.456, 15.666], [8.022, -0.056, 13.598], [1.415, 0.11, 12.065], [5.205, 6.92, 13.98], [3.426, 9.606, 19.715]]}, "run_times": ["melt and quench of 2 cells with the learned potential PET-MAD, 64 runs (168 atoms): 2,417 to 5,120 s each on 4 vCPUs (AMD EPYC, Intel Xeon).", "r²SCAN relaxation, 127 runs (168 atoms): 125 to 1,059 s each on 16 vCPUs (AMD EPYC, Intel Xeon).", "HSE06 single point, 4 runs (168 atoms): 414 to 1,059 s each on 16 vCPUs (AMD EPYC, Intel Xeon)."]}